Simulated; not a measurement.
{"formula": "Na2MnP5O15", "space_group": "P2_1/m", "property": "relaxed structure and formation energy", "method": {"name": "r²SCAN+U (U = 1.7 eV on Mn)", "program": "dft", "known_error": "On oxides and halides with a U in our tests, it missed measured formation enthalpies by 0.03 eV per atom and volumes by 1% on average. Its competing phases and elements may have used any of our builds. Put on one zero, their energies agreed within 0.13 meV per atom in nine of ten, but about one magnetic run in fifty ended in another state."}, "notes": ["A learned potential took the relaxation's first steps, and DFT finished it. No distortion of lower symmetry was looked for, except any that an order of spins or orbitals brings, so the crystal may be unstable against one.", "The hull is built from a list of measured and predicted phases of these elements, in the same method. Most of those were relaxed by a learned potential and then loosely by DFT, which in a few left the potential's cell as it was.", "The energies of the metals with a U, and of O₂, F₂ and Cl₂, each have a shift that is fitted to measured formation enthalpies.", "A label such as P1 counts that element's sites, in the structure's order.", "The formation energy is relative to bcc Na, Mn's fitted energy, black P (measured enthalpies usually start from red P or else from white P, which lies higher) and O₂'s fitted energy.", "Our list of phases has no other structure of this formula, so none was compared.", "Its gap is called direct or indirect in the zone of the magnetic cell, which is twice as large as the crystal's primitive cell and folds its bands.", "In our tests on oxides, the gap in r²SCAN with a U missed measured ones by 0.5 eV on average, and was about as often too wide as too narrow.", "r²SCAN+U can choose the wrong magnetic order, or give one to a crystal that really has none."], "caution": "Some of these results are doubtful; see the notes after them.", "values": {"formation_energy_eV_per_atom": -2.417, "energy_above_hull_meV_per_atom": 0, "band_gap_eV": 2.05, "gap_is_direct": true, "least_direct_gap_eV": 2.05, "density_g_per_cm3": 2.74, "volume_Å3_per_atom": 13.04, "magnetic_order": "antiferromagnetic", "kind_of_order_is_decided_in_this_method": true, "net_moment_μB_per_formula_unit": 0.0, "dimensions_of_bonding": 3, "is_polar": false, "nearest_neighbours_Å": {"P–O": 1.47, "Mn–O": 1.92, "Na–O": 2.37}, "neighbours": {"Na": "7 O (5 at 2.37 to 2.53 and 2 at 2.86 to 3.07 Å) [1 more O at 3.54 Å]", "Mn": "6 O (2 at 1.92, 2 at 1.93 and 2 at 2.22 Å) [MnO₆ octahedron, uneven bonds, angles 87 to 93°]", "P1, P2 and P3": "4 O at 1.47 to 1.63 Å", "O1, O3 and O7": "1 P at 1.47 to 1.48 Å and 2 Na at 2.37 to 2.39 Å", "O2 and O8": "2 P at 1.58 to 1.61 Å (138 to 141° apart)", "O4": "1 P at 1.52 Å, 1 Mn at 1.92 Å (P–O–Mn 135°) and 1 Na at 2.86 Å", "O5": "2 P at 1.58 and 1.63 Å (132° apart) and 1 Na at 3.07 Å", "O6": "1 P at 1.51 Å and 1 Mn at 1.93 Å (P–O–Mn 130°)", "O9": "1 P at 1.49 Å, 1 Mn at 2.22 Å (P–O–Mn 126°) and 1 Na at 2.53 Å"}, "shortest_distances_of_other_pairs_Å": {"Na–P": 3.32, "Na–Na": 3.7, "Na–Mn": 3.78}, "lowest_mixture_of_other_formulas": [{"formula": "MnP3O9", "space_group": "Pccn", "share_of_atoms": 0.565, "formation_energy_eV_per_atom": -2.347, "structure_is_from": "the Materials Project"}, {"formula": "NaPO3", "space_group": "P-1", "share_of_atoms": 0.435, "formation_energy_eV_per_atom": -2.496, "structure_is_from": "the Materials Project"}], "energy_above_that_mixture_meV_per_atom": -5}, "measured": ["Measured at an unlisted temperature: a = 5.177 Å, b = 13.541 Å, c = 8.771 Å and β = 103.61° (Kristallografiya 45, 625, 2000; COD 1526088). The relaxed volume is 0.4% larger. In the measured cell, the relaxed fractional coordinates put every atom within 0.04 Å of its measured place.", "Measured: volume 12.99 Å³/atom (diffraction)."], "structure": {"cell": {"a": 5.205, "b": 13.519, "c": 8.769, "beta": 103.49}, "sites": [["Na", "4f", 0.4241, 0.1097, 0.3713], ["Mn", "2a", 0, 0, 0], ["P", "2e", 0.9553, 0.25, 0.4937], ["P", "4f", 0.1504, 0.0777, 0.6895], ["P", "4f", 0.4809, 0.6401, 0.0129], ["O", "2e", 0.215, 0.25, 0.4523], ["O", "2e", 0.4925, 0.25, 0.0418], ["O", "2e", 0.7039, 0.25, 0.3737], ["O", "4f", 0.0101, 0.0112, 0.7832], ["O", "4f", 0.0604, 0.6582, 0.388], ["O", "4f", 0.1936, 0.6225, 0.0087], ["O", "4f", 0.2843, 0.0296, 0.5787], ["O", "4f", 0.3604, 0.1442, 0.8103], ["O", "4f", 0.3844, 0.0762, 0.0834]], "relaxed_in": "r²SCAN+U (U = 1.7 eV on Mn)", "before_relaxation": {"source": "a measured one from the Crystallography Open Database", "space_group": "P2_1/m", "cell": {"a": 5.177, "b": 13.541, "c": 8.771, "beta": 103.61}, "sites": [["Na", "4f", 0.4219, 0.109, 0.3709], ["Mn", "2a", 0, 0, 0], ["P", "2e", 0.9562, 0.25, 0.495], ["P", "4f", 0.1501, 0.0785, 0.6905], ["P", "4f", 0.4824, 0.6406, 0.0127], ["O", "2e", 0.2166, 0.25, 0.4549], ["O", "2e", 0.4918, 0.25, 0.0419], ["O", "2e", 0.7064, 0.25, 0.3746], ["O", "4f", 0.0071, 0.0131, 0.7843], ["O", "4f", 0.0607, 0.6586, 0.3874], ["O", "4f", 0.1934, 0.6213, 0.0067], ["O", "4f", 0.2837, 0.0302, 0.581], ["O", "4f", 0.3618, 0.1446, 0.8103], ["O", "4f", 0.3796, 0.0774, 0.0819]]}}, "notes_on_the_results": {"notes": ["Through its 7 O, Na shares edges with 2 Na, 1 Mn and 1 P, and corners with 6 P. Through its 6 O, Mn shares edges with 2 Na, and corners with 6 P. Through its 4 O, P1 shares edges with 2 Na, and corners with 2 Na and 2 P (P–O–P 132°). Through its 4 O, P2 shares corners with 4 Na, 1 Mn and 2 P (P–O–P 132 to 138°). Through its 4 O, P3 shares corners with 1 Na, 2 Mn and 2 P (P–O–P 138 to 141°).", "The relaxed crystal is itself among the listed phases, one from the Materials Project, and the Materials Project or the COD lists a sample in its space group.", "Occupations of the d shells' natural orbitals, out of 1 for each spin, with U = 1.7 eV on Mn: Mn, majority 1.00 × 2, 0.99, 0.98, 0.41 and minority 0.23, 0.13, 0.09, 0.05 × 2.", "The electrons with a U may settle in several states, and this is the lowest that a search found in this cell."]}, "run_times": {"relaxation_and_ground_state": ["The learned potential PET-OMat, first guess at the structure, which DFT may not use (46 atoms): 26 s on 4 vCPUs (AMD EPYC).", "r²SCAN+U single point, 23 runs (spin-polarised): from 14 s (46 atoms, 16 k-points, light settings) to 2.6 min (92 atoms, 40 k-points) on 16 vCPUs (AMD EPYC), summing to 14 min.", "r²SCAN+U search for the lowest filling of the orbitals (46 atoms, 6 k-points, spin-polarised, light settings): 41 s on 4 vCPUs (AMD EPYC).", "r²SCAN+U search for the lowest filling of the orbitals (92 atoms, 4 k-points, spin-polarised, light settings): 44 s on 16 vCPUs (Intel Xeon).", "r²SCAN+U relaxation (46 atoms, 16 k-points, spin-polarised, 8 steps): 52 s on 16 vCPUs (AMD EPYC).", "r²SCAN+U single point with band energies, 2 runs (92 atoms, 40 k-points, spin-polarised): 2.4 min (bands at 35 k-points) and 3.1 min (bands at 31 k-points) on 16 vCPUs (AMD EPYC).", "Together these used 5.7 vCPU-hours."]}}